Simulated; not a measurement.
{"formula": "ZrBr2", "space_group": "P-1", "property": "band gap and magnetic moments under pressure", "method": {"name": "r²SCAN+rVV10, from cells of slightly less and more volume with the shape and atoms relaxed, at 0 K", "program": "dft", "known_error": "In our tests of r²SCAN on nine mostly stiff crystals without moments, the gap's dE/d ln V was on average 1.0 eV from the measured one and its dE/dP 7 meV per GPa, though a soft crystal's error per GPa can be many times that, and those tests say nothing of a magnet's slopes."}, "notes": ["The remaining notes are on the crystal's structure and ground state.", "r²SCAN+rVV10 can choose the wrong magnetic order, or give one to a crystal that really has none."], "caution": "Some of these results are doubtful; see the notes after them.", "values": {"gap_slope_with_pressure_meV_per_GPa": -42.4, "gap_slope_with_log_volume_eV": 1.12, "least_direct_gap_slope_with_log_volume_eV": 0.97, "log_moment_slope_with_log_volume": 0.94, "hydrostatic_bulk_modulus_GPa": 26.5}, "structure": {"cell": {"a": 8.362, "b": 8.45, "c": 8.517, "alpha": 107.44, "beta": 107.61, "gamma": 107.09}, "sites": [["Zr", "2i", 0.0339, 0.1042, 0.3046], ["Zr", "2i", 0.1024, 0.3068, 0.0351], ["Zr", "2i", 0.2636, 0.0297, 0.0882], ["Br", "2i", 0.0796, 0.2315, 0.6859], ["Br", "2i", 0.151, 0.4612, 0.3804], ["Br", "2i", 0.2362, 0.6924, 0.0816], ["Br", "2i", 0.3134, 0.9238, 0.7774], ["Br", "2i", 0.379, 0.1473, 0.4501], ["Br", "2i", 0.4558, 0.3762, 0.1496]], "relaxed_in": "r²SCAN+rVV10", "starting_structure": "a calculated one from the Materials Project"}, "ground_state": {"method": "r²SCAN+rVV10", "program": "dft", "energy_above_hull_meV_per_atom": 60, "band_gap_eV": 0.65, "magnetic_order": "antiferromagnetic", "kind_of_order_is_decided_in_this_method": false}, "notes_on_the_results": {"notes": ["With 2% less and more volume (steps of 0.02 in ln V), and the shape and atoms relaxed, in the same magnetic order, the pressure changes by +0.58 and −0.48 GPa, which is a bulk modulus of 26.5 GPa. Each 1% of volume changes a by 0.40%, b by 0.26% and c by 0.25%, and the angles too.", "The r²SCAN+rVV10 gap changes by −22 meV when squeezed and by +23 meV when stretched, so dE/d ln V is 1.12 eV and dE/dP is −42.4 meV per GPa.", "The least direct gap changes by −19 meV when squeezed and by +19 meV when stretched, so its dE/d ln V is 0.97 eV and its dE/dP is −36.4 meV per GPa.", "The integral of the spin density's size, which is 0.11 μB per atom, changes by −2.01% when squeezed and by +1.77% when stretched, so d ln m/d ln V is 0.94.", "A slope of under 1 eV in the volume is within the method's error, so even its sign is unsure.", "The remaining notes are on the crystal's structure and ground state.", "The crystal's relaxation began in space group R-3 with 18 atoms in the primitive cell, and didn't keep that symmetry.", "The crystal lies 60 meV per atom above another structure of this formula, one from our own calculations in space group R3m.", "Against the structure on which the magnetic orders were first compared, the lowest one's relaxation strains the crystal by up to 1.2% and shifts atoms by up to 0.23 Å.", "Where a spin is spread over several atoms, as here, the gap in r²SCAN+rVV10 was typically about half of HSE06's in our tests."]}, "run_times": {"this_property": ["r²SCAN+rVV10 relaxation in a fixed cell, 9 runs (18 atoms, 96 k-points, spin-polarised): from 2.4 min (4 steps) to 4.1 min (6 steps) on 16 vCPUs (AMD EPYC), summing to 30 min.", "r²SCAN+rVV10 single point with band energies, 3 runs (18 atoms, 96 k-points, bands at 53 k-points, spin-polarised): 66 to 83 s each on 16 vCPUs (AMD EPYC), summing to 3.7 min.", "Together these used 9.1 vCPU-hours."]}}